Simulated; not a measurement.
{"formula": "Mg4GeSi", "space_group": "R-3m", "property": "elastic stiffness", "method": {"name": "r²SCAN, from the stresses under strains of about 1% with the atoms relaxed, at 0 K", "program": "dft", "known_error": "In our tests of r²SCAN on semiconductors and insulators without moments, the bulk modulus was typically 6% from the measured one (167 crystals), and the shear modulus 4%, mostly too high (57)."}, "notes": ["The constants are the independent ones, in Voigt's notation, with x along a and y in the plane of a and b.", "The first three moduli are a polycrystal's, as Hill's means of Reuss's and Voigt's bounds, and they give the sound speeds and the Debye temperature. The hydrostatic bulk modulus is a single crystal's, in the limit of zero pressure. The minimum conductivity is Cahill's estimate of what vibrations alone would carry in the same solid fully disordered, at high temperature, and isn't the crystal's.", "An elastically stable crystal can still have unstable vibrations."], "caution": "The crystal's structure or ground state is in some doubt; see the notes after the results.", "values": {"bulk_modulus_GPa": 57.0, "shear_modulus_GPa": 50.4, "young_modulus_GPa": 117, "poisson_ratio": 0.16, "elastically_stable": true, "elastic_constants_GPa": {"C11": 124, "C12": 23.2, "C13": 24.1, "C33": 123, "C44": 51.0, "C14": 1.2}, "density_g_per_cm3": 2.57, "hydrostatic_bulk_modulus_GPa": 57.0, "bulk_modulus_bounds_GPa": [57.0, 57.0], "shear_modulus_bounds_GPa": [50.4, 50.4], "universal_anisotropy_index": 0.0, "bulk_over_shear_modulus": 1.13, "young_moduli_along_x_y_z_GPa": [116, 116, 115], "linear_compressibilities_along_x_y_z_per_TPa": [5.85, 5.85, 5.84], "longitudinal_sound_speed_km_per_s": 6.96, "transverse_sound_speed_km_per_s": 4.43, "mean_sound_speed_km_per_s": 4.87, "debye_temperature_K": 523, "minimum_lattice_thermal_conductivity_W_per_m_K": 1.1}, "structure": {"cell": {"a": 4.492, "c": 21.999}, "sites": [["Mg", "6c", 0, 0, 0.1253], ["Mg", "6c", 0, 0, 0.3752], ["Ge", "3a", 0, 0, 0], ["Si", "3b", 0, 0, 0.5]], "relaxed_in": "r²SCAN", "starting_structure": "a calculated one from the Materials Project"}, "ground_state": {"method": "r²SCAN", "program": "dft", "energy_above_hull_meV_per_atom": 0, "magnetic_order": "none"}, "notes_on_the_results": {"notes": ["The remaining notes are on the crystal's structure and ground state.", "In r²SCAN, a gap as narrow as this crystal's is often half the real one, or less."]}, "run_times": {"this_property": ["r²SCAN relaxation in a fixed cell for the elastic constants, 3 runs (6 atoms, 500 k-points, 3 steps): 14 to 26 s each on 4 vCPUs, summing to 55 s.", "r²SCAN relaxation in a fixed cell for the elastic constants (6 atoms, 500 k-points, 3 steps): 7 s on 16 vCPUs (AMD EPYC).", "Together these used 5.5 vCPU-minutes."]}}